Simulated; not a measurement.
{"formula": "Tm2Ni12P7", "space_group": "P-6", "property": "orbital make-up of the electronic states", "method": {"name": "r²SCAN, with Löwdin's projections of the states", "program": "our DFT code", "known_error": "In our tests on 61 crystals, our DFT code and VASP agreed within 0.05 eV on a centre and 1 point on a share nine times in ten, but another choice of orbitals often changes a share by 10 to 60% of itself, and typically moves a centre by 0.1 eV, or by 0.3 for an early metal's d and 0.7 for a metal's p."}, "notes": ["Our DFT code projects the states on free atoms' orbitals, made orthogonal by Löwdin's method, and our own script averages over energy, so counts and shares are approximate.", "A shell's centre is the mean energy of the middle 80% of its filled states, over all its element's atoms, and its marks are the means around their 10% and 90% points. Its count includes its share of the bonds, so a formally empty shell has one too.", "Energies are from the Fermi level, and states are counted down to −12 eV, or −17 for Tm 5d and P 3p. A shell may have gaps between its marks, so its centre is a mean and needn't be a level. Weight in a distant band can pull a mark far out, and the centre too.", "Densities of states are of both spins, and are converged to about 5%, except beside narrow peaks and in dips. Those at the Fermi level are averaged over about 0.1 eV, so beside a steep edge they take in its tail.", "The rest of the states lies in shells that aren't named, such as most elements' outer s, or in no orbital, as between the atoms. Most metals' empty p shells aren't projected on, so their neighbours' counts and shares take in part of that weight.", "The d shell of Tm is wide enough to take in part of the neighbours' states, so its weight in the filled states and at the Fermi level can be too high.", "The remaining notes are on the crystal's structure and ground state.", "Tm is calculated as trivalent, with its 4f electrons held in the core, so their moment and levels are left out. Its PAW file is pslibrary's, regenerated with an added f projector that was set by agreement with VASP."], "structure": {"cell": {"a": 8.953, "c": 3.641}, "sites": [["Tm", "1a", 0, 0, 0], ["Tm", "1d", "1/3", "2/3", 0.5], ["Ni", "3j", 0.1009, 0.3955, 0], ["Ni", "3j", 0.3919, 0.2109, 0], ["Ni", "3k", 0.0483, 0.7654, 0.5], ["Ni", "3k", 0.5448, 0.1173, 0.5], ["P", "1e", "2/3", "1/3", 0], ["P", "3j", 0.0752, 0.6286, 0], ["P", "3k", 0.2609, 0.0389, 0.5]], "relaxed_in": "r²SCAN", "starting_structure": "a calculated one from the Materials Project"}, "values": {"filled_shells": {"Tm 5d": {"electrons_per_atom": 2.5, "centre_eV": null, "lower_mark_eV": null, "upper_mark_eV": -0.5}, "Ni 3d": {"electrons_per_atom": 8.8, "centre_eV": -2.51, "lower_mark_eV": -4.7, "upper_mark_eV": -0.9}, "P 3p": {"electrons_per_atom": 3.8, "centre_eV": -5.47, "lower_mark_eV": -7.5, "upper_mark_eV": -2.0}}, "states_at_the_fermi_level_per_eV_per_atom": 0.47, "mean_states_per_eV_per_atom_in_ranges_from_the_fermi_level": {"−1.5 to 0 eV": 0.75, "−0.3 to 0 eV": 0.68, "0 to 0.3 eV": 0.36, "0 to 1.5 eV": 0.4}, "shares_at_the_fermi_level_percent": {"Ni 3d": 66, "P 3p": 20, "Tm 5d": 8, "the rest": 6}, "states_at_the_fermi_level_per_eV_per_atom_of_its_element": {"Tm 5d": 0.39, "Ni 3d": 0.55, "P 3p": 0.28}}, "ground_state": {"method": "r²SCAN", "program": "our DFT code", "energy_above_hull_meV_per_atom": 0, "magnetic_order_without_4f_moments": "none"}, "notes_on_the_results": {"notes": ["Part of Tm 5d lies far down, among the s bands, which pull its lower mark down to −10.6 eV, and can pull its centre too, which comes out at −3.84 eV, so neither is given as a value.", "Within 1.5 eV of the Fermi level the density of states, per eV and atom and averaged over about 0.1 eV, is highest (1.30) at −0.90 eV. It stays above half of that from −1.28 to −0.68 eV. Within 1.5 eV of the Fermi level it is lowest (0.34) at +0.65 eV."]}, "run_times": {"this_property": ["Our DFT code, r²SCAN single point with density of states (21 atoms, 250 k-points, 1,458-point k-mesh for the density of states): 1.7 min on 16 vCPUs (AMD EPYC)."]}}